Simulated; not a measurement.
{"formula": "C9H16N3O2P", "space_group": "P2_1", "property": "Bader charges", "method": {"name": "r²SCAN+rVV10, with Bader's analysis of the density", "program": "our DFT code", "known_error": "In our tests on over 100 crystals, our DFT code's and VASP's mean charges of an element differed by 0.01 e in the median, and by about 0.3 e at most, in perchlorates, where our DFT code's match a calculation with all the electrons."}, "notes": ["Sites are numbered by element in the order of the structure's list, and are given only where an element's atoms differ by 0.05 e or more.", "A Bader charge is not an oxidation state: in a salt it's usually smaller, and in an alloy it also counts how the atoms share the space.", "Our own script averages the atoms' charges, and gives any maximum of the density on a bond between two like atoms of a non-metal or metalloid to those atoms.", "The remaining notes are on the crystal's structure and ground state.", "In a crystal of molecules, the gap in r²SCAN+rVV10 was typically 35 to 45% narrower than by G₀W₀ in our tests."], "structure": {"cell": {"a": 6.036, "b": 10.377, "c": 8.268, "beta": 99.9}, "sites": [["C", "2a", -0.0076, 0, 0.0954], ["C", "2a", 0.1368, 0.2013, 0.2213], ["C", "2a", 0.1363, 0.0338, 0.6275], ["C", "2a", 0.1581, 0.8411, 0.3809], ["C", "2a", 0.3256, 0.298, 0.2548], ["C", "2a", 0.3308, 0.8223, 0.0956], ["C", "2a", 0.3393, 0.0253, 0.5447], ["C", "2a", 0.3924, 0.0534, 0.1014], ["C", "2a", 0.468, 0.4219, 0.6583], ["H", "2a", -0.0153, 0.0564, 0.5393], ["H", "2a", 0.0203, 0.8608, 0.4461], ["H", "2a", 0.0538, 0.5002, 0.0392], ["H", "2a", 0.1528, 0.5334, 0.8551], ["H", "2a", 0.1078, 0.9426, 0.6872], ["H", "2a", 0.1644, 0.111, 0.7177], ["H", "2a", 0.22, 0.7443, 0.4171], ["H", "2a", 0.2674, 0.3806, 0.3168], ["H", "2a", 0.3083, 0.8243, 0.9617], ["H", "2a", 0.3725, 0.3307, 0.1395], ["H", "2a", 0.3523, 0.4995, 0.6132], ["H", "2a", 0.3744, 0.0491, 0.9672], ["H", "2a", 0.4118, 0.7315, 0.1393], ["H", "2a", 0.3896, 0.3278, 0.6279], ["H", "2a", 0.475, 0.2582, 0.3318], ["H", "2a", 0.483, 0.6264, 0.8531], ["P", "2a", 0.0488, 0.8291, 0.1566], ["O", "2a", 0.0482, 0.7241, 0.7394], ["O", "2a", 0.4997, 0.5996, 0.4168], ["N", "2a", 0.1759, 0.0901, 0.1445], ["N", "2a", 0.3395, 0.9335, 0.4282], ["N", "2a", 0.4746, 0.9291, 0.1647]], "relaxed_in": "r²SCAN+rVV10", "starting_structure": "a measured one from the Crystallography Open Database"}, "values": {"mean_charges_e": {"C": 0.4, "H": 0.06, "P": 1.5, "O": -1.25, "N": -1.2}, "charges_of_unlike_sites_e": {"C1": -0.2, "C2": 1.49, "C3": -0.08, "C4": -0.19, "C5": -0.06, "C6": -0.21, "C7": 1.48, "C8": 0.71, "C9": 0.68, "H1": 0.05, "H2": 0.07, "H3": 0.04, "H4": 0.1, "H5": 0.08, "H6": 0.05, "H7": 0.1, "H8": 0.05, "H9": 0.06, "H10": 0.04, "H11": 0.08, "H12": 0.04, "H13": 0.06, "H14": 0.07, "H15": 0.07, "H16": 0.07, "N1": -1.26, "N2": -1.25, "N3": -1.1}, "mean_basin_volumes_Å3": {"C": 8.1, "H": 6.0, "P": 18.1, "O": 17.9, "N": 10.4}}, "ground_state": {"method": "r²SCAN+rVV10", "program": "our DFT code", "energy_above_hull_meV_per_atom": 236, "magnetic_order": "none"}, "run_times": {"this_property": ["Our DFT code, r²SCAN+rVV10 single point with Bader charges (62 atoms, 72 k-points): 27 s on 16 vCPUs (AMD EPYC)."]}}